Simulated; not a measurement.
{"formula": "FeGa3", "space_group": "P4_2/mnm", "property": "the gap and the moments in HISS, a hybrid with two range separations", "method": {"name": "a middle-range hybrid, starting from the crystal as relaxed in r²SCAN", "program": "dft", "run_in": "HISS", "in_general": "HISS has exact exchange only at middle range (Lucero et al., 2012). Spin–orbit coupling and zero-point motion are left out. Allowing for those, in our tests it usually beat HSE06 in main-group semiconductors above 1.5 eV (tetrahedral ones mostly within 0.3), copper and silver halides, and wide-gap ionic crystals, though there it stays too narrow. Narrower gaps were too wide, and transition-metal oxides' by up to 3 eV. The DFT code gives the levels and the moments, and our own scripts find the band edges among them.", "caveats": ["The authors of HISS fitted its three parameters partly to the band gaps of a small set of solids, and this crystal may have been among them."]}, "notes": ["The DFT code calculated the crystal as relaxed in r²SCAN, with no atom moved, in HISS, which has exact exchange only at middle range, on PBE: at most 36%, where two electrons are 0.8 Å apart, and none where they meet or are far apart."], "structure": {"cell": {"a": 6.185, "c": 6.495}, "sites": [["Fe", "4f", 0.157, 0.157, 0], ["Ga", "4c", 0, 0.5, 0], ["Ga", "8j", 0.3447, 0.3447, 0.2637]], "relaxed_in": "r²SCAN", "starting_structure": "a measured one from the Crystallography Open Database"}, "values": {"band_gap_by_HISS_in_eV": 1.08, "excess_of_the_least_direct_gap_over_the_band_gap_by_HISS_in_eV": 0.55}, "notes_on_the_results": {"notes": ["Band gap (HISS): 1.08 eV, indirect, from A to a point near k = (0, 0, 0.39). The least direct gap is 1.63 eV, at Γ. r²SCAN's own gap is 0.61 eV, and its least direct gap is 0.89 eV. Here k is in the reciprocal axes of the conventional cell."]}, "run_times": {"this_calculation": ["HISS single point with band energies (16 atoms, 54 k-points, bands at 6 k-points): 2.8 min on 16 vCPUs (AMD EPYC)."]}}